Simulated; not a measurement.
{"formula": "SrTeSe3", "space_group": "Pnma", "property": "electric field gradients and quadrupole couplings", "method": {"name": "r²SCAN+rVV10", "program": "dft", "known_error": "In our tests on 74 crystals, 83 quadrupole couplings of various elements lay typically 10% from the measured ones, and within 25% four times in five, though small ones can be far off."}, "notes": ["The gradients are for atoms at rest. Vzz is the tensor's principal value of largest size. A coupling is the size of eQVzz/h, for the isotope's tabulated quadrupole moment Q (Stone, IAEA, INDC(NDS)-0833, 2021). A site's number counts its element's sites in the structure's order.", "Spin–orbit coupling is left out, which can move the gradients at and beside Te. In our tests it moved some heavy elements' by next to nothing, and Bi's in Bi₂Se₃ by over half.", "The remaining notes are on the crystal's structure and ground state.", "The ground state's band edges weren't searched for again with spin–orbit coupling, so its gap with that may be too wide. The ground state's two gaps alone don't show whether spin–orbit coupling has inverted the bands."], "caution": "Some of these results are doubtful; see the notes after them.", "structure": {"cell": {"a": 8.624, "b": 4.186, "c": 14.919}, "sites": [["Sr", "4c", 0.0916, 0.25, 0.1743], ["Te", "4c", 0.3311, 0.25, 0.9357], ["Se", "4c", 0.1867, 0.25, 0.7819], ["Se", "4c", 0.3603, 0.25, 0.4996], ["Se", "4c", 0.4711, 0.25, 0.1231]], "relaxed_in": "r²SCAN+rVV10", "starting_structure": "a calculated one from the Alexandria database"}, "values": {"sites": {"Sr": {"Vzz_1e21_V_per_m2": -2.13, "asymmetry": 0.83, "Vzz_axis": "towards a neighbouring Se", "isotope": "87Sr", "quadrupole_coupling_size_MHz": 15.7, "highest_NQR_line_MHz": 2.46}, "Te": {"Vzz_1e21_V_per_m2": -7.37, "asymmetry": 0.98}, "Se1": {"Vzz_1e21_V_per_m2": 39.8, "asymmetry": 0.21}, "Se2": {"Vzz_1e21_V_per_m2": -26.7, "asymmetry": 0.21}, "Se3": {"Vzz_1e21_V_per_m2": -15.7, "asymmetry": 0.59}}}, "ground_state": {"method": "r²SCAN+rVV10", "program": "dft", "energy_above_hull_meV_per_atom": 23, "magnetic_order": "none"}, "notes_on_the_results": {"notes": ["Where the asymmetry is near 1, Vzz's sign and axis say little.", "The remaining notes are on the crystal's structure and ground state.", "The crystal lies 23 meV per atom above another structure of this formula, one built by analogy with a form of SrBiSe₃, in space group P2_12_12_1.", "In r²SCAN+rVV10, a gap as narrow as this crystal's is often half the real one, or less."]}, "run_times": {"this_property": ["r²SCAN+rVV10 single point with electric field gradients (20 atoms, 72 k-points): 15 s on 16 vCPUs (AMD EPYC)."]}}